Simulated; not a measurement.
{"formula": "CoP", "space_group": "Pnma", "property": "relaxed structure and ground state", "method": {"name": "r²SCAN0", "program": "dft", "in_general": "The crystal is relaxed with density functional theory in a plane-wave PAW code, using r²SCAN0, a hybrid of r²SCAN with a quarter of exact exchange, with spin. DFT starts from a learned potential's guess (PET-MAD or PET-OMat) where that lies near the starting structure, and from the starting structure too where the guess goes far. A few collinear magnetic orders are tried wherever a moment survives, and the relaxation keeps the starting symmetry unless such an order lowers it. All this is at 0 K, for perfectly ordered crystals, without zero-point energy, spin–orbit coupling, a Hubbard U or long-range dispersion forces. Here r²SCAN relaxes each crystal first and searches its magnetic orders. r²SCAN0 then relaxes it again on a coarser k-mesh, and its energy is corrected to the usual mesh by the change that r²SCAN shows between the two. In HSE06, where we tested it, that leaves an error of about 2 meV per atom in an insulator, and up to 20 in a metal. Where both functionals give a crystal no moments and a gap of over 0.15 eV, and r²SCAN shows that the coarser mesh displaces its structure, that is corrected in the same way.", "caveats": ["In a magnetic alloy or element, r²SCAN0 has several states of the d orbitals, and one of lower symmetry may lie below this one. In our tests in HSE06 one did in four of eight such metals, by 0.04 to 0.21 eV per atom. Opposed spins can themselves lower the symmetry and reach such a state, so the difference between the two orders may be off by as much.", "The hcp Co that was compared keeps the crystal's symmetry. In our tests in HSE06, a state of its d orbitals with lower symmetry lay up to 0.11 eV per atom below that, though still above fcc Co."]}, "notes": ["In a magnetic alloy or element, r²SCAN0 has several states of the d orbitals, and one of lower symmetry may lie below this one. In our tests in HSE06 one did in four of eight such metals, by 0.04 to 0.21 eV per atom. Opposed spins can themselves lower the symmetry and reach such a state, so the difference between the two orders may be off by as much.", "r²SCAN0 began from r²SCAN's result, and ran on a coarser k-mesh. Its energy is corrected to the usual mesh by the change that r²SCAN shows between the two, which in a metal leaves it uncertain by 5 to 20 meV per atom.", "The hcp Co that was compared keeps the crystal's symmetry. In our tests in HSE06, a state of its d orbitals with lower symmetry lay up to 0.11 eV per atom below that, though still above fcc Co."], "caution": "Some of these results are doubtful; see the notes after them.", "values": {"volume_Å3_per_atom": 11.48, "density_g_per_cm3": 6.5, "formation_energy_eV_per_atom": -0.24, "band_gap_eV": 0.0, "magnetic_order": "antiferromagnetic", "net_spin_moment_μB_per_formula_unit": 0.0, "largest_atomic_spin_moment_μB": 1.12}, "structure": {"cell": {"a": 5.031, "b": 3.228, "c": 5.655}, "sites": [["Co", "4c", -0.0054, 0.25, 0.2024], ["P", "4c", 0.1834, 0.25, 0.5698]], "relaxed_in": "r²SCAN0", "starting_structure": "a measured one from the Crystallography Open Database", "before_relaxation": {"space_group": "Pnma", "cell": {"a": 5.076, "b": 3.281, "c": 5.599}, "sites": [["Co", "4c", 0.005, 0.25, 0.2], ["P", "4c", 0.19, 0.25, 0.57]]}}, "measured": ["Measured at an unlisted temperature: a = 5.076 Å, b = 3.281 Å and c = 5.599 Å (Wyckoff, Crystal Structures, volume 1, 1963; COD 9008928). The relaxed volume is 1.5% smaller. In the measured cell, the relaxed fractional coordinates put every atom within 0.06 Å of its measured place."], "notes_on_the_results": {"notes": ["Relaxed CoP: space group Pnma, 8 atoms in the primitive cell, 11.48 Å³ per atom, 6.50 g/cm³", "Neighbours: Co has 6 P at 2.20 to 2.41 Å and 4 Co (2 at 2.57 and 2 at 2.80 Å) [CoP₆ octahedron, angles 69 to 105°]. P has 6 Co at 2.20 to 2.41 Å and 2 P at 2.58 Å.", "Formation energy: −0.240 eV per atom, from hcp Co (space group P6_3/mmc, antiferromagnetic in the lowest state that our search found in r²SCAN0, unlike the real metal) and black P (space group Cmce; measured enthalpies usually start from red P or else from white P, which lies higher).", "Magnetism: antiferromagnetic, with no net moment. Spins are parallel out to 2.57 Å, and opposed in half of the Co–Co pairs at 2.80 Å and in all at 3.23 Å. The spins form alternating (011) layers, 2.8 Å apart. The moments within atomic spheres, whose radii are about 0.4 of each atom's shortest bond and so grow with it, are Co ±1.12 μB. r²SCAN searched the magnetic orders from 13 collinear starts, and its best with opposed spins was then relaxed in r²SCAN0, as were parallel spins. In r²SCAN0 it lies 52 meV per Co below them, give or take 40 on these k-meshes. In r²SCAN itself, the best order with opposed spins lies 6.6 meV per Co above parallel spins.", "This order strains the crystal by up to 0.6% and shifts atoms by up to 0.04 Å, which is averaged out in the structure above.", "r²SCAN had relaxed the crystal to 11.30 Å³ per atom.", "Band gap (r²SCAN0): none, so it is a metal. The run keeps the crystal's symmetry, so it would miss a gap that needs orbitals or charges to order."]}, "run_times": {"this_calculation": ["r²SCAN single point, 18 runs: from 7 s (8 atoms, 90 k-points, spin-polarised) to 67 s (16 atoms, 192 k-points, spin-polarised, light settings) on 4 vCPUs, summing to 6.0 min.", "r²SCAN single point, 6 runs (spin-polarised): from 5 s (16 atoms, 200 k-points, light settings) to 20 s (16 atoms, 504 k-points) on 16 vCPUs (AMD EPYC), summing to 70 s.", "r²SCAN single point (16 atoms, 192 k-points, spin-polarised, light settings): 3 s on one H100 GPU.", "r²SCAN relaxation, 2 runs (8 atoms, 400 k-points, 6 steps): 16 s and 29 s (spin-polarised) on 4 vCPUs (Intel Xeon 6975P-C).", "r²SCAN relaxation, 4 runs (16 atoms, spin-polarised): from 14 s (240 k-points, 6 steps) to 38 s (504 k-points, 4 steps) on 16 vCPUs (AMD EPYC), summing to 89 s.", "r²SCAN relaxation, 2 runs (16 atoms, spin-polarised): 4 s (200 k-points, 3 steps) and 4 s (504 k-points, 4 steps) on one H100 GPU.", "r²SCAN single point, 2 runs (8 atoms, 360 k-points, spin-polarised, light settings): 73 s to 1.7 min each on 4 vCPUs (Intel Xeon).", "r²SCAN0 single point, 6 runs: from 58 s (8 atoms, 160 k-points) to 23 min (16 atoms, 80 k-points, spin-polarised) on 16 vCPUs (AMD EPYC), summing to 38 min.", "r²SCAN0 relaxation, 2 runs (spin-polarised): 10 min (8 atoms, 160 k-points, 7 steps) and 62 min (16 atoms, 80 k-points, 9 steps) on 16 vCPUs.", "Together these used 31 vCPU-hours and 11 s of an H100."]}}